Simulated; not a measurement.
{"formula": "Cs3NaHg2H8", "space_group": "P-3m1", "property": "orbital make-up of the electronic states", "method": {"name": "r²SCAN, with Löwdin's projections of the states", "program": "our DFT code", "known_error": "In our tests on 61 crystals, our DFT code and VASP agreed within 0.05 eV on a centre and 1 point on a share nine times in ten, but another choice of orbitals often changes a share by 10 to 60% of itself, and typically moves a centre by 0.1 eV, or by 0.3 for an early metal's d and 0.7 for a metal's p."}, "notes": ["Our DFT code projects the states on free atoms' orbitals, made orthogonal by Löwdin's method, and our own script averages over energy, so counts and shares are approximate.", "A shell's centre is the mean energy of the middle 80% of its filled states, over all its element's atoms, and its marks are the means around their 10% and 90% points. Its count includes its share of the bonds, so a formally empty shell has one too.", "Energies are from the valence-band top, and states are counted down to −12 eV, or −17 for Cs 5p and Hg 5d. A shell may have gaps between its marks, so its centre is a mean and needn't be a level. Weight in a distant band can pull a mark far out, and the centre too.", "The shares of the highest filled and the lowest empty state are means over any states that are degenerate with them. Those within 0.3 eV can differ, since a flatter band nearby can outweigh that state.", "The empty d shell of Cs isn't projected on, so the other atoms' shares take in part of that weight.", "These states are calculated without spin–orbit coupling, which would split Cs 5p and Hg 5d.", "The remaining notes are on the crystal's structure and ground state.", "The gap in r²SCAN is typically 20 to 30% too narrow, by our tests."], "caution": "Some of these results are doubtful; see the notes after them.", "values": {"filled_shells": {"Cs 5p": {"electrons_per_atom": 6.0, "centre_eV": -7.59, "lower_mark_eV": -8.0, "upper_mark_eV": -6.9}, "Hg 5d": {"electrons_per_atom": 9.9, "centre_eV": -5.62, "lower_mark_eV": -6.1, "upper_mark_eV": -3.9}, "H 1s": {"electrons_per_atom": 1.5, "centre_eV": -1.54, "lower_mark_eV": -5.9, "upper_mark_eV": -0.1}}, "shares_within_0.3_eV_of_the_valence_band_top_percent": {"H 1s": 79, "Hg 5d": 11, "the rest": 10}, "shares_within_0.3_eV_of_the_conduction_band_bottom_percent": {"H 1s": 13, "the rest": 87}, "shares_of_the_highest_filled_state_percent": {"H 1s": 80, "Hg 5d": 11, "the rest": 9}, "shares_of_the_lowest_empty_state_percent": {"H 1s": 6, "the rest": 94}}, "structure": {"cell": {"a": 6.351, "c": 8.488}, "sites": [["Cs", "1a", 0, 0, 0], ["Cs", "2d", "1/3", "2/3", 0.3169], ["Na", "1b", 0, 0, 0.5], ["Hg", "2d", "1/3", "2/3", 0.7555], ["H", "2d", "1/3", "2/3", 0.9602], ["H", "6i", 0.1807, 0.8193, 0.6658]], "relaxed_in": "r²SCAN", "starting_structure": "a calculated one from the Alexandria database"}, "ground_state": {"method": "r²SCAN", "program": "our DFT code", "energy_above_hull_meV_per_atom": 29, "magnetic_order": "none"}, "notes_on_the_results": {"notes": ["The highest energy at which Cs 5p holds most of the states is −7.28 eV, and the next band begins 1.10 eV above that.", "The rest of the states lies in shells that aren't named, such as most elements' outer s, or in no orbital, as between the atoms. At the conduction-band bottom it is so large that the named shells are a poor description. Most metals' empty p shells aren't projected on, so their neighbours' counts and shares take in part of that weight."]}, "run_times": {"this_property": ["Our DFT code, r²SCAN single point with density of states (14 atoms, 75 k-points, 700-point k-mesh for the density of states): 6 s on 16 vCPUs (AMD EPYC)."]}}